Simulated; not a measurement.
{"formula": "Zr3Ru", "space_group": "Cmcm", "property": "orbital make-up of the electronic states", "method": {"name": "r²SCAN, with Löwdin's projections of the states", "program": "our DFT code", "known_error": "In our tests on 61 crystals, our DFT code and VASP agreed within 0.05 eV on a centre and 1 point on a share nine times in ten, but another choice of orbitals often changes a share by 10 to 60% of itself, and typically moves a centre by 0.1 eV, or by 0.3 for an early metal's d and 0.7 for a metal's p."}, "notes": ["Our DFT code projects the states on free atoms' orbitals, made orthogonal by Löwdin's method, and our own script averages over energy, so counts and shares are approximate.", "A shell's centre is the mean energy of the middle 80% of its filled states, over all its element's atoms, and its marks are the means around their 10% and 90% points. Its count includes its share of the bonds, so a formally empty shell has one too.", "Energies are from the Fermi level, and states are counted down to −12 eV, or −17 for Zr 4d. A shell may have gaps between its marks, so its centre is a mean and needn't be a level. Weight in a distant band can pull a mark far out, and the centre too.", "Densities of states are of both spins, and are converged to about 5%, except beside narrow peaks and in dips. Those at the Fermi level are averaged over about 0.1 eV, so beside a steep edge they take in its tail.", "The rest of the states lies in shells that aren't named, such as most elements' outer s, or in no orbital, as between the atoms. Most metals' empty p shells aren't projected on, so their neighbours' counts and shares take in part of that weight."], "caution": "The crystal's structure or ground state is in some doubt; see the notes after the results.", "values": {"filled_shells": {"Zr 4d": {"electrons_per_atom": 3.0, "centre_eV": -1.67, "lower_mark_eV": -3.4, "upper_mark_eV": -0.3}, "Ru 4d": {"electrons_per_atom": 7.4, "centre_eV": -2.65, "lower_mark_eV": -3.6, "upper_mark_eV": -1.3}}, "states_at_the_fermi_level_per_eV_per_atom": 1.15, "mean_states_per_eV_per_atom_in_ranges_from_the_fermi_level": {"−1.5 to 0 eV": 1.01, "−0.3 to 0 eV": 1.15, "0 to 0.3 eV": 1.17, "0 to 1.5 eV": 0.93}, "shares_at_the_fermi_level_percent": {"Zr 4d": 77, "Ru 4d": 12, "the rest": 11}, "states_at_the_fermi_level_per_eV_per_atom_of_its_element": {"Zr 4d": 1.17, "Ru 4d": 0.54}}, "structure": {"cell": {"a": 3.293, "b": 11.061, "c": 9.218}, "sites": [["Zr", "4c", 0, 0.0746, 0.25], ["Zr", "8f", 0, 0.3657, 0.0537], ["Ru", "4c", 0, 0.7689, 0.25]], "relaxed_in": "r²SCAN", "starting_structure": "a calculated one from the Alexandria database"}, "ground_state": {"method": "r²SCAN", "program": "our DFT code", "energy_above_hull_meV_per_atom": 78, "magnetic_order": "none"}, "notes_on_the_results": {"notes": ["Within 1.5 eV of the Fermi level the density of states, per eV and atom and averaged over about 0.1 eV, is highest (1.41) at −0.40 eV. It stays above half of that from −0.83 to +0.68 eV. Within 1.5 eV of the Fermi level it is lowest (0.60) at −0.90 eV.", "The remaining notes are on the crystal's structure and ground state.", "Another structure of this formula, one from Alexandria in space group P4/mmm, lies 35 meV per atom below the crystal."]}, "run_times": {"this_property": ["Our DFT code, r²SCAN single point with density of states (8 atoms, 484 k-points, 3,087-point k-mesh for the density of states): 66 s on 16 vCPUs (Intel Xeon)."]}}